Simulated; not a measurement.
{"formula": "La2MgGa4Al3", "space_group": "P-4m2", "property": "relaxed structure and formation energy", "method": {"name": "r²SCAN", "program": "dft", "known_error": "On alloys and other crystals with few anions or none in our tests, it missed measured formation enthalpies by 0.05 eV per atom and volumes by 1.5% on average. Its competing phases and elements may have used any of our builds. Put on one zero, their energies agreed within 0.13 meV per atom in nine of ten, but about one magnetic run in fifty ended in another state."}, "notes": ["A learned potential took the relaxation's first steps, and DFT finished it. No distortion of lower symmetry was looked for, except any that an order of spins or orbitals brings, so the crystal may be unstable against one.", "The hull is built from a list of measured and predicted phases of these elements, in the same method. Most of those were relaxed by a learned potential and then loosely by DFT, which in a few left the potential's cell as it was.", "The states at the Fermi level are averaged over about 0.1 eV.", "A label such as Ga1 counts that element's sites, in the structure's order.", "Our list of phases has no other structure of this formula, so none was compared."], "structure": {"cell": {"a": 4.438, "c": 10.693}, "sites": [["La", "2g", 0, 0.5, 0.2622], ["Mg", "1a", 0, 0, 0], ["Ga", "1c", 0.5, 0.5, 0.5], ["Ga", "1d", 0, 0, 0.5], ["Ga", "2g", 0, 0.5, 0.859], ["Al", "1b", 0.5, 0.5, 0], ["Al", "2g", 0, 0.5, 0.6261]], "relaxed_in": "r²SCAN", "before_relaxation": {"source": "a calculated one from the Alexandria database", "space_group": "P-4m2", "cell": {"a": 4.431, "c": 10.861}, "sites": [["La", "2g", 0, 0.5, 0.2606], ["Mg", "1a", 0, 0, 0], ["Ga", "1c", 0.5, 0.5, 0.5], ["Ga", "1d", 0, 0, 0.5], ["Ga", "2g", 0, 0.5, 0.8587], ["Al", "1b", 0.5, 0.5, 0], ["Al", "2g", 0, 0.5, 0.628]]}}, "values": {"formation_energy_eV_per_atom": -0.527, "energy_above_hull_meV_per_atom": 25, "cohesive_energy_eV_per_atom": 3.7, "band_gap_eV": 0.0, "states_at_fermi_level_per_eV_per_atom": 0.34, "unenhanced_sommerfeld_coefficient_mJ_per_K2_per_mol_of_atoms": 0.81, "density_g_per_cm3": 5.22, "volume_Å3_per_atom": 21.06, "magnetic_order": "none", "dimensions_of_bonding": 3, "is_polar": false, "nearest_neighbours_Å": {"Ga–Al": 2.49, "Mg–Ga": 2.68, "La–Al": 3.36}, "neighbours": {"La": "6 Al (4 at 3.36 and 2 at 3.58 Å), 8 Ga (4 at 3.38 and 4 at 3.39 Å) and 2 Mg at 3.58 Å", "Mg": "4 Ga at 2.68 Å, 4 Al at 3.14 Å and 4 La at 3.58 Å [distorted cuboctahedron]", "Ga1 and Ga2": "4 Al at 2.60 Å, 4 Ga at 3.14 Å and 4 La at 3.38 Å [distorted cuboctahedron]", "Ga3": "3 Al (1 at 2.49 and 2 at 2.68 Å), 2 Mg at 2.68 Å and 4 La at 3.39 Å", "Al1": "4 Ga at 2.68 Å, 4 Mg at 3.14 Å and 4 La at 3.58 Å [distorted cuboctahedron]", "Al2": "5 Ga (1 at 2.49 and 4 at 2.60 Å) and 4 La at 3.36 Å"}, "lowest_mixture_of_other_formulas": [{"formula": "LaGa2Al2", "space_group": "I4/mmm", "share_of_atoms": 0.5, "formation_energy_eV_per_atom": -0.551, "structure_is_from": "the Materials Project"}, {"formula": "LaMgGa2Al", "space_group": "I-4m2", "share_of_atoms": 0.5, "formation_energy_eV_per_atom": -0.552, "structure_is_from": "OQMD"}], "energy_above_that_mixture_meV_per_atom": 25}, "notes_on_the_results": {"notes": ["The formation energy is relative to double hcp La, hcp Mg, α-Ga and fcc Al.", "No lower state came from starting with parallel or opposed spins."]}, "run_times": {"relaxation_and_ground_state": ["The learned potential PET-MAD, first guess at the structure, which DFT may not use (10 atoms): 18 s on 4 vCPUs (AMD EPYC).", "r²SCAN single point, 8 runs: from 9 s (10 atoms, 144 k-points, light settings) to 28 s (20 atoms, 72 k-points, spin-polarised, light settings) on 4 vCPUs (AMD EPYC), summing to 2.8 min.", "r²SCAN single point, 2 runs (20 atoms, 72 k-points, spin-polarised, light settings): 14 to 15 s each on 16 vCPUs (AMD EPYC).", "r²SCAN relaxation (10 atoms, 196 k-points, 4 steps): 10 s on 16 vCPUs (AMD EPYC).", "r²SCAN single point with band energies (10 atoms, 256 k-points, bands at 121 k-points): 15 s on 16 vCPUs (AMD EPYC).", "Together these used 27 vCPU-minutes."]}}